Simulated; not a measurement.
{"formula": "Mg2CoCr3S8", "space_group": "R-3m", "property": "band gap", "method": {"name": "HSE06, without phonons or spin–orbit coupling", "program": "dft", "known_error": "In our tests on 44 magnetic insulators of 3d metals, HSE06 missed the measured gap, mostly an edge of absorption, by 0.7 eV on average, and was usually too wide."}, "notes": ["Whether the gap is direct is judged in the zone of the magnetic cell, which is twice as large as the crystal's primitive cell and folds its bands.", "If this gap lies between the filled and the empty d levels of Co, HSE06 may overstate it, since in pyrite it sets such levels over 1 eV farther apart than GW does (Zhang and Jiang, 2021, Front. Chem. 9, 747972).", "HSE06 can open a false gap in a magnetic chalcogenide, pnictide or intermetallic compound of V, Cr, Fe, Co or Ni that is really a metal, or make a real gap far too wide: in one of our tests three times the measured one.", "The remaining notes are on the crystal's structure and ground state.", "r²SCAN can choose the wrong magnetic order, or give one to a crystal that really has none."], "structure": {"cell": {"a": 7.137, "c": 17.413}, "sites": [["Mg", "6c", 0, 0, 0.3748], ["Co", "3a", 0, 0, 0], ["Cr", "9d", 0.5, 0, 0.5], ["S", "6c", 0, 0, 0.2374], ["S", "18h", 0.146, 0.854, 0.0841]], "relaxed_in": "r²SCAN", "starting_structure": "a calculated one from the Materials Project"}, "values": {"band_gap_eV": 1.98, "gap_type": "indirect", "least_direct_gap_eV": 2.26}, "ground_state": {"method": "r²SCAN", "program": "dft", "energy_above_hull_meV_per_atom": 37, "band_gap_eV": 1.13, "magnetic_order": "antiferromagnetic"}, "run_times": {"this_property": ["HSE06 single point with band energies (28 atoms, 16 k-points, bands at 4 k-points, spin-polarised): 69 s on 16 vCPUs (AMD EPYC)."]}}